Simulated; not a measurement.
{"property": "formation energy and charge levels of a defect in a 2D semiconductor or insulator", "host": "monolayer SnS₂ (1T)", "formula": "SnS2", "defect": "an adatom of Re", "symbol": "Re_ad", "series": ["Adatoms on monolayer SnS₂, with what is put in changing", "Monolayers with Re as an adatom, with the host changing"], "method": "Plane-wave PAW DFT in our DFT code, on a free-standing monolayer that repeats only in its plane, with no symmetry and no vibrations. r²SCAN+rVV10 made 84 rough relaxations in a cell of 36 sites at one k-point, from different sites, remade bonds, random moves and net spins, and from the lowest neutral shapes among 120 relaxations in a learned potential. The search had no starts from the learned potential PET-MAD. In 3,051 other cases its starts gave a neutral form over 0.1 eV (4% of a typical gap) below the other first starts' in 1.0%, and such a form of another defect in 2.4%. That test covered only neutral states. r²SCAN+rVV10 relaxed the lowest few at each charge in the main cell of 108 sites at Γ, and HSE06, which has no dispersion here, relaxed the lowest few of those, and each charge's shape at the next. r²SCAN+rVV10 also tried HSE06's lowest. rev-vdW-DF2 relaxed only r²SCAN+rVV10's lowest, or failing that HSE06's. Each of these three functionals has its own lattice, which is held. Forces were brought under 0.025 eV/Å. The charges from −2 to +2 were tried. The screened hybrid is a single point on HSE06's structure. It is r²SCAN with a share of exact exchange that follows the sheet's calculated screening, from 13% at short range to 100% at long range. Spin–orbit coupling is only in the values that name it, which are single points with any moment along the normal. Each listed charge's lowest state in the main cell was tested by our DFT code's search for lower electronic states. A charged cell is corrected to a lone defect by our own form of the dielectric-slab correction (after Komsa and others, Phys. Rev. X 4, 031044), with r²SCAN+rVV10's static polarisabilities and the far atoms' potentials.", "lab_check_and_known_error": "This kind missed its lab check for levels, sites and ionisation energies, and passed it for the type of doping. The levels were measured by tunnelling in Mo and W dichalcogenides on substrates, while these sheets are free, and are themselves uncertain by 0.1 to 0.35 eV. With spin–orbit shifts added, HSE06's one-electron levels missed 21 measured depths by 0.30 eV on average (14% of the gap, against a mark of 10%), mostly by being shallower, and ordered 87% of clearly different pairs rightly. Its charge transition levels missed 12 by 0.29 eV (15%), the screened hybrid's by 0.27 (14%), and both ordered only 55% rightly. HSE06 had the measured type of doping in 24 of 26 cases, and the site, shape or spin in 10 of 14, some of them measured on thicker crystals, and two hosts' ionisation energies missed by 3% on average. Before doubtful measurements were set aside those were 25 of 29, 10 of 15 and, for three hosts, 6%. No formation energy was checked against a measurement. In r²SCAN+rVV10, and mostly in Mo and W dichalcogenides, a cell about twice as large moved formation energies and levels by 0.02 eV on average (under 1% of the mean energy or gap), though a shallow carrier's can move by 0.2. In that functional VASP repeated 49 formation energies to 0.02 eV on average (0.7% of their mean size), and 99 levels to under 0.01 eV (0.3% of the gap). In 59 cases from across this kind, a search with three times the starts found an HSE06 state that was over 0.1 eV lower (4% of a typical gap) at 10 of 195 charges, by up to 0.85 eV, though at none in a Mo or W dichalcogenide.", "definitions": "A defect counts as named while its guests stay near their sites and no other atom leaves its own by most of a bond. Other defects of the same atoms, such as swaps, weren't searched in full. Charge transition levels are thermodynamic, between the lowest shapes and spins found at each charge, and include the weakly screened energy of charging a sheet in vacuum. Of the band gaps, only the screened hybrid's and G₀W₀'s have that energy too, so a level just beyond another method's edge (a negative depth) can be inside a free sheet's gap. The screened hybrid's depths can be a few tenths of an eV too large, as its gap is mostly wider than G₀W₀'s and lacks spin–orbit coupling. A substrate or a dielectric would narrow the gap, and make donors and acceptors shallower. A carrier spreads over the cell if its mean weight on the outer half of the atoms is over 60% of that on all. A charge that is only such a carrier isn't counted, and a method that doesn't hold a charge has no value for its levels. A defect that is positive at mid-gap acts as a donor, and one that is negative as an acceptor, while a neutral one may still be a deep trap. There two charges are given where a level lies within 0.1 eV, and a neutral defect's spread carrier counts as given up. The screening length is 2π times the in-plane polarisability. One-electron levels are Kohn–Sham eigenvalues above that method's valence band, aligned by the far atoms with no charge correction. They're among the ten bands on either side of the last filled one, less those that spread over the cell. Without spin or spin–orbit coupling each holds two electrons. HSE06's solid reservoirs have r²SCAN+rVV10's cells, which are scaled to its own minimum unless they hold layers, chains or molecules. In a limit that is rich in one of the host's elements, the monolayer sets the other's, and no further compound is considered. A method in which the monolayer is unstable against its elements has no such limits. Heights count from the bent sheet, and nearest atoms are in Å from the defect's middle, with z along the normal. Moments are Hirshfeld's. A small v is a vacancy.", "notes": ["HSE06 suits metals poorly, so its formation energies that rest on metallic Re are less sure, though the levels don't rest on that. In HSE06, r²SCAN+rVV10 and rev-vdW-DF2 that metal has a cohesion of about 6.8, 8.0 and 8.1 eV an atom.", "In HSE06 and r²SCAN+rVV10 neutral Re_ad is metastable, since the same atoms are lower as another defect, which is described at the end. No barrier between them was calculated, and no other neutral value is of that form.", "Re_ad(+2) has another spin within 0.05 eV in HSE06, so its spin is undecided.", "Re_ad(+1) is counted, in r²SCAN+rVV10 and the runs that start from it, with a net spin of 0 μB.", "Re_ad(-1) is counted, in r²SCAN+rVV10 and the runs that start from it, with another shape. There: One Re lies 0.28 Å beyond the sheet's outer plane of atoms, in line with a site of Sn along the normal, with 3 S at 2.20 and 2.23 (×2) Å and 1 Sn at 2.52 Å. Of the host's atoms, these have drawn apart: S–Sn from 2.57 to 3.34 Å and S–Sn from 2.57 to 3.43 Å (×2).", "In HSE06 the level to the charge -2 lies well inside the conduction band, and isn't listed.", "The charge +3 wasn't tried, and may be stable too.", "In HSE06 the charge -1 is stable over less than 0.15 eV, which is within the method's error."], "host_values": {"lattice_constants_Å": {"HSE06": [3.66], "r²SCAN+rVV10": [3.655], "rev-vdW-DF2": [3.683]}, "bonds_in_HSE06_Å": {"Sn–S": [2.56]}, "band_gap_eV": {"HSE06": 2.52, "screened hybrid": 3.58, "r²SCAN+rVV10": 1.95, "rev-vdW-DF2": 1.48, "r²SCAN+rVV10 with spin–orbit coupling": 1.96, "G₀W₀ from r²SCAN, on HSE06's structure": 3.38}, "valence_band_from_the_vacuum_eV": {"HSE06": -7.44, "screened hybrid": -8.03, "r²SCAN+rVV10": -7.11, "rev-vdW-DF2": -6.95, "r²SCAN+rVV10 with spin–orbit coupling": -7.11}, "static_screening_length_in_r²SCAN+rVV10_Å": 46.2, "carriers_trapped_by_the_perfect_sheet": {"about": "In the same cells and methods, the sheet with no defect was searched for a pair of holes or of electrons that traps itself, from joined atoms and broken bonds, and in HSE06 for a single carrier, from a few distortions. A positive depth means that they are lower trapped than in the band, and a negative one that the state is metastable. No barrier to trapping was calculated, and none of this was checked against a measurement.", "states": [{"carriers": "two holes", "structure_in_HSE06": "Of the host's atoms, these have drawn together: S–S from 3.66 to 2.11 Å. Of the host's atoms, these have drawn apart: S–Sn from 2.56 to 3.73 Å and S–Sn from 2.56 to 3.74 Å. The sheet bends by 0.2 Å across the cell.", "transition": "(+2/0)", "above_the_valence_band_eV": {"HSE06": 0.08, "screened hybrid": 0.51, "r²SCAN+rVV10": -0.37}}]}, "formation_energy_eV_per_formula_unit": {"HSE06": -1.36, "r²SCAN+rVV10": -1.38, "rev-vdW-DF2": -1.11}}, "formation_energy_when_neutral_eV": {"caution": "Some of these results are doubtful; see the notes after them.", "from hcp Re": {"HSE06": 3.17, "r²SCAN+rVV10": 3.13, "rev-vdW-DF2": 2.39}, "notes_on_the_results": {"caution": ["At the charge 0 the adatom has sunk in and pushed the atom under it towards the other face, nearly as a split interstitial, so this isn't a plain adatom's value. At the charge 0 the same atoms were 0.7 eV lower as another defect, in HSE06, which isn't counted."]}}, "energy_released_as_the_free_neutral_atom_joins_the_sheet_eV": {"HSE06": 3.66, "r²SCAN+rVV10": 4.83, "rev-vdW-DF2": 5.7}, "charge_with_the_Fermi_level_at_mid_gap": {"HSE06": "+1", "screened hybrid": "+1", "r²SCAN+rVV10": "+1", "rev-vdW-DF2": "+1"}, "charges_stable_within_the_gap": {"HSE06": [2, 1, 0, -1], "screened hybrid": [2, 1, 0, -1]}, "charge_transition_levels": [{"transition": "(+2/+1)", "caution": "Some of these results are doubtful; see the notes after them.", "from_the_vacuum_eV": {"HSE06": -6.63, "screened hybrid": -6.75, "r²SCAN+rVV10": -6.74, "rev-vdW-DF2": -6.97, "r²SCAN+rVV10 with spin–orbit coupling": -6.74}, "above_the_valence_band_eV": {"HSE06": 0.81, "screened hybrid": 1.28, "r²SCAN+rVV10": 0.38, "rev-vdW-DF2": -0.02, "r²SCAN+rVV10 with spin–orbit coupling": 0.37}, "below_the_conduction_band_eV": {"HSE06": 1.71, "screened hybrid": 2.31, "r²SCAN+rVV10": 1.58, "rev-vdW-DF2": 1.51, "r²SCAN+rVV10 with spin–orbit coupling": 1.58}, "notes_on_the_results": {"caution": ["At the charges +2 and +1 the adatom has sunk in and pushed the atom under it towards the other face, nearly as a split interstitial, so this isn't a plain adatom's value. At the charge +1, r²SCAN+rVV10 has another shape or spin than HSE06, and rev-vdW-DF2 starts from that."]}}, {"transition": "(+1/0)", "caution": "Some of these results are doubtful; see the notes after them.", "from_the_vacuum_eV": {"HSE06": -5.64, "screened hybrid": -5.63, "r²SCAN+rVV10": -5.8, "rev-vdW-DF2": -5.94, "r²SCAN+rVV10 with spin–orbit coupling": -5.79}, "above_the_valence_band_eV": {"HSE06": 1.8, "screened hybrid": 2.39, "r²SCAN+rVV10": 1.31, "rev-vdW-DF2": 1.0, "r²SCAN+rVV10 with spin–orbit coupling": 1.32}, "below_the_conduction_band_eV": {"HSE06": 0.72, "screened hybrid": 1.19, "r²SCAN+rVV10": 0.64, "rev-vdW-DF2": 0.48, "r²SCAN+rVV10 with spin–orbit coupling": 0.64}, "notes_on_the_results": {"caution": ["At the charges +1 and 0 the adatom has sunk in and pushed the atom under it towards the other face, nearly as a split interstitial, so this isn't a plain adatom's value. At the charge +1, r²SCAN+rVV10 has another shape or spin than HSE06, and rev-vdW-DF2 starts from that. At the charge 0 the same atoms were 0.7 eV lower as another defect, in HSE06, which isn't counted."]}}, {"transition": "(0/-1)", "caution": "Some of these results are doubtful; see the notes after them.", "from_the_vacuum_eV": {"HSE06": -5.03, "screened hybrid": -5.03, "r²SCAN+rVV10": -5.07, "rev-vdW-DF2": -5.31, "r²SCAN+rVV10 with spin–orbit coupling": -5.07}, "above_the_valence_band_eV": {"HSE06": 2.41, "screened hybrid": 3.0, "r²SCAN+rVV10": 2.04, "rev-vdW-DF2": 1.63, "r²SCAN+rVV10 with spin–orbit coupling": 2.04}, "below_the_conduction_band_eV": {"HSE06": 0.11, "screened hybrid": 0.59, "r²SCAN+rVV10": -0.09, "rev-vdW-DF2": -0.15, "r²SCAN+rVV10 with spin–orbit coupling": -0.09}, "notes_on_the_results": {"caution": ["At the charges 0 and -1 the adatom has sunk in and pushed the atom under it towards the other face, nearly as a split interstitial, so this isn't a plain adatom's value. At the charge -1, r²SCAN+rVV10 has another shape or spin than HSE06, and rev-vdW-DF2 starts from that. At the charge 0 the same atoms were 0.7 eV lower as another defect, in HSE06, which isn't counted."]}}], "agreement_of_the_methods": "HSE06, r²SCAN+rVV10 and rev-vdW-DF2 agree on the sign of the formation energy from the elements, and span 0.78 eV, or 25% of the largest. HSE06, screened hybrid, r²SCAN+rVV10 and rev-vdW-DF2 agree on its charge at mid-gap. From the vacuum, the 4 functionals' (+2/+1) levels span 0.34 eV, or 13% of HSE06's gap. From the vacuum, the 4 functionals' (+1/0) levels span 0.31 eV, or 12% of HSE06's gap. From the vacuum, the 4 functionals' (0/-1) levels span 0.28 eV, or 11% of HSE06's gap.", "states": [{"charge": 2, "method": "HSE06", "net_spin_μB": 1, "structure": "One Re lies 0.32 Å beyond the sheet's outer plane of atoms, in line with a site of Sn along the normal, with 3 S at 2.19 and 2.24 (×2) Å and 1 Sn at 2.54 Å. Of the host's atoms, these have drawn apart: S–Sn from 2.56 to 3.37 Å and S–Sn from 2.56 to 3.42 Å (×2).", "largest_moments_μB": ["Re 0.71", "S 0.12", "S 0.05"], "Bader_charges_e": ["Re +0.87"], "one_electron_levels_in_the_gap_eV": {"HSE06": ["0.59: up, filled, 52% on S, 40% on Re, 8% on Sn", "0.89: up, filled, 46% on S, 45% on Re, 9% on Sn", "2.12: up, empty, 59% on S, 28% on Sn, 13% on Re", "2.21: up, empty, 60% on S, 29% on Sn, 11% on Re", "1.16: down, filled, 46% on Re, 44% on S, 10% on Sn", "2.12: down, empty, 58% on S, 27% on Sn, 15% on Re", "2.27: down, empty, 60% on S, 30% on Sn, 10% on Re", "2.33: down, empty, 48% on S, 30% on Re, 22% on Sn"], "r²SCAN+rVV10 with spin–orbit coupling": ["0.53: filled", "0.85: filled", "1.07: filled", "1.41: empty", "1.57: empty", "1.63: empty", "1.71 (×2): empty"]}, "charge_correction_eV": 2.46, "nearest_atoms": ["Re 0.00 0.00 1.68", "S 1.90 -1.09 1.69", "S -1.96 -1.07 1.73", "S -0.03 2.24 1.74", "Sn 0.00 0.00 -0.86"], "next_states_found": [{"higher_by_eV": {"HSE06": 0.0}, "net_spin_μB": 3, "structure": "One Re lies 0.35 Å beyond the sheet's outer plane of atoms, in line with a site of Sn along the normal, with 3 S at 2.23 and 2.25 (×2) Å and 1 Sn at 2.60 Å. Of the host's atoms, these have drawn apart: S–Sn from 2.56 to 3.26 Å, S–Sn from 2.56 to 3.39 Å and S–Sn from 2.56 to 3.43 Å."}]}, {"charge": 1, "method": "HSE06", "net_spin_μB": 4, "structure": "One Re lies 0.35 Å beyond the sheet's outer plane of atoms, in line with a site of Sn along the normal, with 3 S at 2.29 Å and 1 Sn at 2.60 Å. Of the host's atoms, these have drawn apart: S–Sn from 2.56 to 3.35 Å (×2) and S–Sn from 2.56 to 3.36 Å.", "largest_moments_μB": ["Re 2.51", "S 0.18", "S 0.18", "S 0.18", "S 0.06", "S 0.06", "S 0.06"], "Bader_charges_e": ["Re +0.81"], "one_electron_levels_in_the_gap_eV": {"HSE06": ["0.22 (×2): up, filled, 59% on S, 35% on Re, 6% on Sn", "1.29 (×2): up, filled, 54% on S, 31% on Re, 15% on Sn", "2.35 (×2): down, empty, 62% on S, 31% on Sn, 7% on Re"], "r²SCAN+rVV10 with spin–orbit coupling": ["1.05 (×2): filled", "1.19 (×2): filled", "1.76 (×4): empty"]}, "charge_correction_eV": 0.65, "nearest_atoms": ["Re 0.00 0.00 1.72", "S 0.00 2.28 1.59", "S 1.98 -1.14 1.57", "S -1.98 -1.14 1.58", "Sn 0.00 0.01 -0.88"], "next_states_found": [{"higher_by_eV": {"HSE06": 0.06}, "net_spin_μB": 0, "structure": "One Re lies 0.20 Å beyond the sheet's outer plane of atoms, in line with a site of Sn along the normal, with 3 S at 2.23 Å and 1 Sn at 2.51 Å. Of the host's atoms, these have drawn apart: S–Sn from 2.56 to 3.47 Å (×3)."}, {"higher_by_eV": {"HSE06": 0.09}, "net_spin_μB": 2, "structure": "One Re lies 0.29 Å beyond the sheet's outer plane of atoms, in line with a site of Sn along the normal, with 3 S at 2.25 Å and 1 Sn at 2.54 Å. Of the host's atoms, these have drawn apart: S–Sn from 2.56 to 3.35 Å and S–Sn from 2.56 to 3.41 Å (×2)."}]}, {"charge": 0, "method": "HSE06", "net_spin_μB": 1, "structure": "One Re lies 0.23 Å beyond the sheet's outer plane of atoms, in line with a site of Sn along the normal, with 3 S at 2.22 and 2.24 (×2) Å and 1 Sn at 2.54 Å. Of the host's atoms, these have drawn apart: S–Sn from 2.56 to 3.37 Å, S–Sn from 2.56 to 3.46 Å and S–Sn from 2.56 to 3.47 Å.", "largest_moments_μB": ["Re 0.80", "S 0.07", "S 0.07"], "Bader_charges_e": ["Re +0.75"], "one_electron_levels_in_the_gap_eV": {"HSE06": ["0.86: up, filled, 48% on S, 43% on Re, 9% on Sn", "1.06: up, filled, 48% on Re, 42% on S, 9% on Sn", "1.65: up, filled, 56% on S, 24% on Sn, 20% on Re", "1.39: down, filled, 48% on Re, 41% on S, 11% on Sn", "1.81: down, filled, 57% on S, 27% on Sn, 16% on Re", "2.52: down, empty, 48% on S, 28% on Re, 24% on Sn"], "r²SCAN+rVV10 with spin–orbit coupling": ["0.92: filled", "1.09: filled", "1.23: filled", "1.38: filled", "1.50: filled", "1.83 (×2): empty", "1.89: empty"]}, "nearest_atoms": ["Re 0.00 0.00 1.57", "S -1.92 -1.12 1.63", "S 1.79 -1.35 1.64", "S -0.26 2.22 1.65", "Sn -0.07 -0.04 -0.97", "Sn 1.74 3.12 -0.02", "Sn 3.57 -0.06 -0.02"], "next_states_found": [{"higher_by_eV": {"HSE06": 0.05}, "net_spin_μB": 3, "structure": "One Re lies 0.32 Å beyond the sheet's outer plane of atoms, in line with a site of Sn along the normal, with 3 S at 2.27 Å and 1 Sn at 2.54 Å. Of the host's atoms, these have drawn apart: S–Sn from 2.56 to 3.29 Å, S–Sn from 2.56 to 3.36 Å and S–Sn from 2.56 to 3.38 Å."}]}, {"charge": -1, "method": "HSE06", "net_spin_μB": 0, "structure": "One Re lies 0.33 Å beyond the sheet's outer plane of atoms, in line with a site of Sn along the normal, with 3 S at 2.15, 2.26 and 2.29 Å and 1 Sn at 2.52 Å. Of the host's atoms, these have drawn apart: S–Sn from 2.56 to 3.09 Å, S–Sn from 2.56 to 3.37 Å, S–Sn from 2.56 to 3.39 Å and S–Sn from 2.56 to 3.40 Å.", "Bader_charges_e": ["Re +0.70"], "one_electron_levels_in_the_gap_eV": {"HSE06": ["1.37: filled, 47% on Re, 41% on S, 12% on Sn", "1.46: filled, 51% on S, 29% on Re, 20% on Sn", "1.67: filled, 54% on S, 25% on Sn, 21% on Re"], "r²SCAN+rVV10 with spin–orbit coupling": ["1.27 (×2): filled", "1.43 (×2): filled", "1.61 (×2): filled"]}, "charge_correction_eV": 0.55, "nearest_atoms": ["Re 0.00 0.00 1.72", "S -1.63 -1.39 1.91", "S 1.93 -1.18 1.66", "S -0.05 2.29 1.67", "Sn -0.11 0.00 -0.79"], "next_states_found": [{"higher_by_eV": {"HSE06": 0.04}, "net_spin_μB": 0, "structure": "One Re lies 0.29 Å beyond the sheet's outer plane of atoms, in line with a site of Sn along the normal, with 3 S at 2.16 and 2.27 (×2) Å and 1 Sn at 2.51 Å. Of the host's atoms, these have drawn apart: S–Sn from 2.56 to 3.29 Å and S–Sn from 2.56 to 3.42 Å (×2)."}, {"higher_by_eV": {"HSE06": 0.14}, "net_spin_μB": 2, "structure": "One Re lies 0.24 Å beyond the sheet's outer plane of atoms, in line with a site of Sn along the normal, with 3 S at 2.23 Å and 1 Sn at 2.51 Å. Of the host's atoms, these have drawn apart: S–Sn from 2.56 to 3.42 Å (×3)."}]}], "lowest_neutral_shapes_of_the_search": [{"method": "r²SCAN+rVV10, roughly, in the small cell", "above_the_lowest_eV": 0.0, "net_spin_μB": 1, "structure": "One Re lies 0.34 Å beyond the sheet's outer plane of atoms, in line with a site of Sn along the normal, with 3 S at 2.23 (×2) and 2.25 Å and 1 Sn at 2.53 Å. Of the host's atoms, these have drawn apart: S–Sn from 2.57 to 3.29 Å, S–Sn from 2.57 to 3.35 Å and S–Sn from 2.57 to 3.36 Å."}, {"method": "r²SCAN+rVV10, roughly, in the small cell", "above_the_lowest_eV": 1.87, "net_spin_μB": 1, "structure": "One Re lies 1.48 Å beyond the sheet's outer plane of atoms, in line with a site of S on the sheet's far side along the normal, with 3 S at 2.17 Å. Of the host's atoms, these have drawn apart: S–Sn from 2.57 to 3.07 Å, S–Sn from 2.57 to 3.28 Å and S–Sn from 2.57 to 3.33 Å."}, {"method": "r²SCAN+rVV10, roughly, in the small cell", "above_the_lowest_eV": 2.28, "net_spin_μB": 3, "structure": "One Re lies 1.34 Å beyond the sheet's outer plane of atoms, in line with a site of S on the sheet's far side along the normal, with 3 S at 2.20 Å."}], "the_same_neutral_atoms_as_another_defect": {"lower_by_eV": {"HSE06": 0.71, "r²SCAN+rVV10": 0.47}, "method": "HSE06", "net_spin_μB": 1, "structure": "One S lies 1.34 Å outwards and 0.34 Å sideways from a site of S, with 2 Sn at 2.45 Å. From it, that site's other neighbours are 1 Sn at 3.64 Å. One Re lies 2.57 Å inwards and 0.06 Å sideways from a site of S, with 3 S at 2.19 and 2.23 (×2) Å and 3 Sn at 2.75 (×2) and 2.76 Å. Of the host's atoms, these have drawn together: Sn–Sn from 3.66 to 3.13 Å. Of the host's atoms, these have drawn apart: S–Sn from 2.56 to 3.13 Å, S–Sn from 2.56 to 3.14 Å, S–Sn from 2.56 to 3.28 Å, S–Sn from 2.56 to 3.29 Å and S–Sn from 2.56 to 3.48 Å, among others. The sheet bends by 0.3 Å across the cell."}, "run_times": ["r²SCAN+rVV10 single point in our DFT code (36 atoms): 12 s on 4 vCPUs (AMD EPYC).", "r²SCAN+rVV10 rough relaxations of the search, up to eight in turn, in our DFT code, 15 runs (37 atoms): 52 to 2,601 s each on 4 vCPUs (AMD EPYC 9755).", "relaxations with a learned potential, and not DFT (37 atoms): 7 s on one shared H100.", "r²SCAN+rVV10 single point in our DFT code, 7 runs (108 to 109 atoms): 27 to 230 s each on 16 vCPUs (AMD EPYC, AMD EPYC 9755).", "r²SCAN+rVV10 relaxation in our DFT code, 15 runs (109 atoms): 136 to 474 s each on 16 vCPUs (AMD EPYC 9755, Intel Xeon 6975P-C).", "HSE06 single point in our DFT code (108 atoms): 14 s on one H100.", "HSE06 relaxation in our DFT code, 17 runs (109 atoms): 13 to 43 s each on one H100.", "r²SCAN+rVV10 search for a lower electronic state in our DFT code, 6 runs (109 atoms): 267 to 603 s each on 16 vCPUs (AMD EPYC 9755).", "HSE06 search for a lower electronic state in our DFT code, 8 runs (109 atoms): 30 to 94 s each on one H100.", "screened hybrid single point in our DFT code (108 atoms): 26 s on one H200.", "screened hybrid single point with a search for a lower electronic state in our DFT code, 5 runs (109 atoms): 44 to 131 s each on one H100.", "rev-vdW-DF2 single point in our DFT code (108 atoms): 23 s on 16 vCPUs (AMD EPYC).", "rev-vdW-DF2 relaxation with a search for a lower electronic state in our DFT code, 5 runs (109 atoms): 140 to 525 s each on 16 vCPUs (AMD EPYC 9755).", "r²SCAN+rVV10 spin–orbit single point in our DFT code (108 atoms): 13 s on one H200.", "r²SCAN+rVV10 spin–orbit single point with a search for a lower electronic state in our DFT code, 5 runs (109 atoms): 17 to 37 s each on one H100."]}